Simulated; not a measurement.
{"formula": "YAu2Ga2", "space_group": "I4/mmm", "property": "electric field gradients and quadrupole couplings", "method": {"name": "r²SCAN", "program": "dft", "known_error": "These runs use's own PAW data, which differ from the ground state's."}, "notes": ["The gradients are for atoms at rest. Vzz is the tensor's principal value of largest size. A coupling is the size of eQVzz/h, for the isotope's tabulated quadrupole moment Q (Stone, IAEA, INDC(NDS)-0833, 2021).", "Spin–orbit coupling is left out, which can move the gradients at and beside Au. In our tests it moved some heavy elements' by next to nothing, and Bi's in Bi₂Se₃ by over half."], "caution": "Some of these results are doubtful; see the notes after them.", "structure": {"cell": {"a": 4.02, "c": 12.189}, "sites": [["Y", "2a", 0, 0, 0], ["Au", "4e", 0, 0, 0.3889], ["Ga", "4d", 0, 0.5, 0.25]], "relaxed_in": "r²SCAN", "starting_structure": "a calculated one from the Alexandria database"}, "values": {"sites": {"Y": {"Vzz_1e21_V_per_m2": 7.47, "asymmetry": 0.0}, "Au": {"Vzz_1e21_V_per_m2": -19.0, "asymmetry": 0.0, "Vzz_axis": "along c (towards a neighbouring Au)", "isotope": "197Au", "quadrupole_coupling_size_MHz": 251, "highest_NQR_line_MHz": 125}, "Ga": {"Vzz_1e21_V_per_m2": -3.73, "asymmetry": 0.0, "isotope": "69Ga", "quadrupole_coupling_size_MHz": 15.4, "highest_NQR_line_MHz": 7.71}}}, "ground_state": {"method": "r²SCAN", "program": "dft", "energy_above_hull_meV_per_atom": 28, "magnetic_order": "none"}, "notes_on_the_results": {"notes": ["By Löwdin's projections in the DFT code, Au's d orbitals hold 9.56 electrons, and dxy + dx²−y² − (dxz + dyz)/2 − dz² is 0.00, with z along the axis of Vzz. These counts move charge from anions to cations, so they compare only between sites with like neighbours, and to about 0.03 electron. A positive imbalance makes Vzz more positive, but uneven p orbitals, which aren't counted, often outweigh it.", "The gradient at Au is less sure than the known error says. Those of linear gold(I) were 11 to 38% too small, and those of square-planar gold(III) up to 1.9 mm/s off, most of all where the measured one is near zero.", "At Y and Ga, a coarser mesh of k-points may change the gradient by up to a quarter, or by 0.04 × 10²¹ V/m² where it is small.", "The remaining notes are on the crystal's structure and ground state.", "The crystal lies 28 meV per atom above another structure of this formula, one from OQMD in space group P4/nmm."]}, "run_times": {"this_property": ["r²SCAN single point with electric field gradients (5 atoms, 4,000 k-points): 44 s on 4 vCPUs (Intel Xeon).", "r²SCAN single point with electric field gradients on a coarser k-mesh as a check (5 atoms, 1,944 k-points): 24 s on 4 vCPUs (Intel Xeon).", "r²SCAN single point (5 atoms, 864 k-points): 13 s on 4 vCPUs (AMD EPYC).", "Together these used 5.4 vCPU-minutes."]}}